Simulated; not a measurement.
{"formula": "K3LuV2O8", "space_group": "P2_1/m", "property": "spin–orbit splittings at the band edges", "method": {"name": "r²SCAN with spin–orbit coupling", "program": "dft", "known_error": "In our tests on 11 semiconductors with no atom heavier than tellurium, r²SCAN's split-off energies were typically 5% under the measured ones (in Carrier and Wei, arXiv:cond-mat/0403409), while its gaps are usually too narrow, and its spin splittings have had only one test against measurement (Sakano et al., arXiv:1205.3005)."}, "notes": ["The bands, and so the gap, were made self-consistent with spin–orbit coupling, with no atom moved.", "The crystal has an inversion, which with time reversal keeps every level twofold, so no band's spins are split.", "r²SCAN puts lutetium's filled 4f level too high, so it may form the valence top here or mix into it, where a real crystal's doesn't.", "Coordinates of k are in the reciprocal axes of the conventional cell.", "The remaining notes are on the crystal's structure and ground state.", "In a chromate or an alkali metal's vanadate, the gap in r²SCAN can be too wide, as four were by 15 to 23% in our tests."], "structure": {"cell": {"a": 7.714, "b": 5.879, "c": 9.778, "beta": 92.08}, "sites": [["K", "2e", 0.0017, 0.25, 0.2938], ["K", "2e", 0.199, 0.25, 0.9309], ["K", "2e", 0.7026, 0.25, 0.5761], ["Lu", "2e", 0.4776, 0.25, 0.236], ["V", "2e", 0.2646, 0.25, 0.6005], ["V", "2e", 0.716, 0.25, 0.9226], ["O", "2e", 0.0486, 0.25, 0.5862], ["O", "2e", 0.3515, 0.25, 0.4404], ["O", "2e", 0.538, 0.25, 0.0213], ["O", "2e", 0.8889, 0.25, 0.0297], ["O", "4f", 0.282, 0.5106, 0.1812], ["O", "4f", 0.3316, 0.0081, 0.6883]], "relaxed_in": "r²SCAN", "starting_structure": "a guess, made by putting other elements into another crystal's structure, and relaxing or resizing it with learned potentials"}, "values": {"r²SCAN_gap_without_the_coupling_eV": 3.96, "r²SCAN_gap_with_the_coupling_eV": 3.89, "valence_top_at": "near k = (0.15, 0.29, −0.23)", "conduction_bottom_at": "zone-boundary point k = (0.5, 0, 0)", "valence_spin_splitting_meV": 0, "valence_spin_splitting_coefficient_α_eV_Å": 0, "conduction_spin_splitting_meV": 0, "conduction_spin_splitting_coefficient_α_eV_Å": 0}, "ground_state": {"method": "r²SCAN", "program": "dft", "energy_above_hull_meV_per_atom": 0, "magnetic_order": "none"}, "notes_on_the_results": {"notes": ["Without the coupling, neither edge is a threefold level that lies clear of the other bands, so no split-off energy is given."]}, "run_times": {"this_property": ["r²SCAN+SOC single point with band energies (28 atoms, 24 k-points, with a search for the band edges): 43 min on 16 vCPUs (AMD EPYC)."]}}